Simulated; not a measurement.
{"formula": "C16H28N2O10PtS4", "space_group": "P-1", "property": "spin–orbit splittings at the band edges", "method": {"name": "r²SCAN with spin–orbit coupling", "program": "dft", "known_error": "In our tests on 11 semiconductors with no atom heavier than tellurium, r²SCAN's split-off energies were typically 5% under the measured ones (in Carrier and Wei, arXiv:cond-mat/0403409), while its gaps are usually too narrow, and its spin splittings have had only one test against measurement (Sakano et al., arXiv:1205.3005)."}, "notes": ["The bands, and so the gap, were made self-consistent with spin–orbit coupling, with no atom moved.", "The crystal has an inversion, which with time reversal keeps every level twofold, so no band's spins are split.", "Coordinates of k are in the reciprocal axes of the conventional cell.", "The remaining notes are on the crystal's structure and ground state.", "With spin–orbit coupling a gap in r²SCAN+rVV10 is usually too narrow, so it needn't be nearer the real one than the gap without."], "caution": "The crystal's structure or ground state is in some doubt; see the notes after the results.", "structure": {"cell": {"a": 6.114, "b": 8.314, "c": 12.527, "alpha": 103.74, "beta": 95.8, "gamma": 108.72}, "sites": [["N", "2i", 0.2689, 0.367, 0.817], ["H", "2i", -0.0125, 0.3425, 0.3591], ["H", "2i", -0.018, 0.0557, 0.6707], ["H", "2i", 0.0051, 0.44, 0.7461], ["H", "2i", 0.0894, 0.7202, 0.1804], ["H", "2i", 0.0951, 0.1354, 0.4961], ["H", "2i", 0.11, 0.3534, 0.5566], ["H", "2i", 0.218, 0.8638, 0.388], ["H", "2i", 0.2178, 0.8278, 0.7215], ["H", "2i", 0.2934, 0.2597, 0.8377], ["H", "2i", 0.309, 0.4664, 0.8924], ["H", "2i", 0.3491, 0.7411, 0.5783], ["H", "2i", 0.3837, 0.5416, 0.2064], ["H", "2i", 0.4049, 0.1657, 0.6496], ["H", "2i", 0.428, 0.5497, 0.7328], ["Pt", "1a", 0, 0, 0], ["C", "2i", 0.0348, 0.8259, 0.3478], ["C", "2i", 0.021, 0.3196, 0.7607], ["C", "2i", 0.1316, 0.2368, 0.5755], ["C", "2i", 0.3127, 0.7604, 0.0262], ["C", "2i", 0.3865, 0.2861, 0.6347], ["C", "2i", 0.4339, 0.9304, 0.1234], ["C", "2i", 0.4394, 0.6551, 0.4382], ["C", "2i", 0.4416, 0.428, 0.7458], ["O", "2i", 0.1821, 0.7155, 0.6643], ["O", "2i", 0.2832, 0.5091, 0.4116], ["O", "2i", 0.4023, 0.6456, 0.0149], ["O", "2i", 0.3851, 0.0578, 0.8159], ["O", "2i", 0.4724, 0.7795, 0.5317], ["S", "2i", 0.0548, 0.7345, 0.9436], ["S", "2i", 0.3103, 0.0901, 0.1463]], "relaxed_in": "r²SCAN+rVV10", "starting_structure": "a measured one from the Crystallography Open Database"}, "values": {"r²SCAN_gap_without_the_coupling_eV": 1.28, "r²SCAN_gap_with_the_coupling_eV": 1.17, "valence_top_at": "zone-boundary point k = (0, 0, 0.5)", "conduction_bottom_at": "near k = (0.5, −0.5, 0.33)", "valence_spin_splitting_meV": 0, "valence_spin_splitting_coefficient_α_eV_Å": 0, "conduction_spin_splitting_meV": 0, "conduction_spin_splitting_coefficient_α_eV_Å": 0}, "ground_state": {"method": "r²SCAN+rVV10", "program": "dft", "energy_above_hull_meV_per_atom": 131, "magnetic_order": "none"}, "notes_on_the_results": {"notes": ["Without the coupling, the valence edge at the zone-boundary point k = (0, 0, 0.5) has three levels within 835 meV. With it, the second pair of levels there lies 350 meV lower than the first, and the third 961 meV lower. The closest fit to one threefold level has a split-off energy of 456 meV. That doesn't count as a value, since levels so far apart may be unrelated, and fit by chance.", "Without the coupling, the conduction edge isn't a threefold level that lies clear of the other bands, so it gets no split-off energy.", "The remaining notes are on the crystal's structure and ground state.", "Its volume ends 5% smaller than in the measured structure from which it began. The calculation leaves out thermal and zero-point expansion.", "In our tests on crystals of molecules, so narrow a gap in r²SCAN+rVV10 was typically 25 to 40% narrower than HSE06's."]}, "run_times": {"this_property": ["r²SCAN single point, 2 runs (61 atoms): 7 s (24 k-points) and 35 s (80 k-points) on 16 vCPUs.", "r²SCAN single point with band energies, 3 runs (61 atoms, 24 k-points): from 12 s (bands at 51 k-points) to 19 s (bands at 110 k-points) on 16 vCPUs, summing to 45 s.", "r²SCAN+SOC single point with band energies (61 atoms, 24 k-points, with a search for the band edges over many further k-points): 25 s on 16 vCPUs (Intel Xeon).", "Together these used 30 vCPU-minutes."]}}